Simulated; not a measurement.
{"formula": "Ca2YMoO6", "space_group": "P2_1/c", "property": "magnetic ground state among collinear orders", "method": {"name": "r²SCAN+U (U = 2.7 eV on Mo)", "program": "dft", "known_error": "On oxides and halides with a U in our tests, it told rightly whether a magnet has a net moment or is an antiferromagnet in 158 of 184, missed measured ordered moments by 0.3 μB on average, and gave an order to 10 of 11 that really have none. Its competing phases and elements may have used one too. Put on one zero, their energies agreed within 0.13 meV per atom in nine of ten, but about one magnetic run in fifty ended in another state."}, "notes": ["The moments are spins alone, and a site's is that within a sphere whose radius is about 0.4 of its atom's shortest bond. That holds only a third to three quarters of a 4d or 5d ion's spin.", "The gap in r²SCAN+U may be too narrow, but a U on Mo or W can also open a gap in a crystal that is really a metal.", "A U can give moments to a compound with one d electron that really has none, as it does the metal SrVO₃, and VO₂, whose ions really pair."], "caution": "Some of these results are doubtful; see the notes after them.", "structure": {"cell": {"a": 5.547, "b": 5.792, "c": 9.839, "beta": 125.08}, "sites": [["Ca", "4e", 0.2385, 0.0566, 0.7499], ["Y", "2a", 0, 0, 0], ["Mo", "2d", 0.5, 0, 0.5], ["O", "4e", 0.1656, 0.1762, 0.4492], ["O", "4e", 0.2564, 0.7099, 0.4354], ["O", "4e", 0.377, 0.0494, 0.2652]], "relaxed_in": "r²SCAN+U (U = 2.7 eV on Mo)", "starting_structure": "a calculated one from the Alexandria database"}, "values": {"magnetic_order": "ferromagnetic", "kind_of_order_is_decided_in_this_method": false, "net_moment_μB_per_formula_unit": 1.0, "magnetisation_T": 0.09, "site_moments_μB": {"Mo": 0.54}, "list_of_orders": [{"order": "parallel spins", "energy_meV_per_magnetic_atom": 0}, {"order": "spins opposed in all of the Mo–Mo pairs at 5.55 Å, none at 5.66 Å and none at 5.79 Å", "energy_meV_per_magnetic_atom": 0.1}, {"order": "spins opposed in none of the Mo–Mo pairs at 5.55 Å, half at 5.66 Å and all at 5.79 Å", "energy_meV_per_magnetic_atom": 1.3}, {"order": "spins opposed in all of the Mo–Mo pairs at 5.55 Å, half at 5.66 Å and none at 5.79 Å", "energy_meV_per_magnetic_atom": 1.4}]}, "ground_state": {"method": "r²SCAN+U", "program": "dft", "energy_above_hull_meV_per_atom": 30}, "notes_on_the_results": {"notes": ["By their coarse meshes of k-points, the list's energies can be several meV off.", "The magnetic order is undecided, since the lowest states are too close to rank with confidence. One of them has opposed spins and no net moment, and the values are for another.", "This is the lowest state found from nine collinear starts. The list's distances and energies, per Mo, are from rougher runs with fewer k-points, on the structure relaxed from parallel spins. With the full k-points, and relaxed only where that promised a gain, the best other state lies 0.1 meV per Mo higher. The gap depends on the order: in r²SCAN+U and on the same k-points, another state, with opposed spins and no net moment, has a gap that is 0.39 eV wider. The list leaves out further states, from +1.5 up.", "The electrons with a U may settle in several states, and this is the lowest that a search found in this cell."]}}